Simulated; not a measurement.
{"step": "Ru(cymene)(tmm)* → Ru(CH2C(CH)CH2)(cymene)* + H*", "covered_by": "H*, 16 in the cell, or 10.1 a nm²", "abbreviations": {"tmm": "trimethylenemethane, C4H6", "cymene": "p-cymene, C10H14"}, "face": "Ru(0001)", "about": "Part of a network of reactions for the thermal atomic layer deposition of Ru on itself. The slab was cut from the crystal at rev-vdW-DF2's lattice (a = 2.711, c = 4.276 Å), and is 6.4 Å thick, with its lowest 50% of atoms held. In rev-vdW-DF2's tests of this slab with Cl, CO and an adatom, a finer k-mesh than the energies' moved an energy of adsorption by up to 0.01 eV (0.5%), a wider cell (where the site was the same) by 0.01 eV (0.6%), and more held layers by 0.07 eV (3.3%), where the percentages are of those energies' mean size.", "method": "Plane-wave PAW DFT in our DFT code. rev-vdW-DF2 made the structures and vibrations, from starts that learned potentials proposed, and r²SCAN+rVV10, optB88-vdW and RPBE are single points on those structures. optB88-vdW is close kin to rev-vdW-DF2, so their agreement shows little. RPBE has no dispersion, so it binds large fragments too weakly, to the slab and to each other. A star marks what is adsorbed. Energies are electronic, with no zero-point energy unless they say so. PET-MAD ran with D3 dispersion. The slab is Ru100, with its lowest 50 atoms held, in a cell of 1.59 nm² by 27.5 Å, with a dipole correction. Its k-mesh is 2×2 shifted for structures and 3×3 shifted for energies, which are extrapolated from a Gaussian smearing of 0.2 eV. Each energy had a search for lower electronic states. rev-vdW-DF2's also tested for a magnet, and the other methods have spin only where it found one. In a bond or a structure the slab's atoms are marked (s) and the layer's (l), and z is from the slab's highest atom under the layer alone. Atoms count as bonded within 1.22 times the sum of their covalent radii plus 0.1 Å, and hollows of different stacking aren't told apart. Wavenumbers are with the slab held still, so by the reduced mass the stretch of a bond to one of its atoms is too low, by up to about half where that atom is much the lighter. The layer is held still too, so the stretch of a heavy atom's bond to one of its light atoms can be several times too low. The layer's copies are spectators, and whatever the equation names is added to them. Every structure has that same count, which stay whole on the slab but are arranged anew, and its energy is taken against the layer alone, as its own search arranged it, which needn't be the lowest way. What is added can squeeze the spectators into the rest of a small cell, which can cost more than on a wide face at this coverage. Only a metal atom that is added, bare or in a complex, may bond to spectators, and not if one of its ligands is their like. Any other bond to one counts as another species, and so as another step. Whether such a layer would form, or last at a process's temperature, isn't tested here. Each reactant and product is at its lowest found, in a cell of its own with the whole layer. But Ru(cymene)(tmm)* was sought by landing the free molecule, so a lower form may lie behind a barrier. A path may pass through such a form, and the values still count from the given one.", "the_layer_alone_in_rev-vdW-DF2": {"copies_by_their_bonds": {"H to 3 Ru": 16}}, "search": "The learned potential PET-MAD began 18 scans and 40 guesses with the bonds half made, tried tops in 160 further arrangements of the spectators, and refined the lowest. DFT tried 3 of its lowest paths, and a lower one may exist. Moves between sites, of the spectators too, are taken to be faster than the step.", "known_errors": ["Against 15 barriers of small molecules on Ru, Rh, Ir and NiAl, derived from measurements (three are those of functionals that match molecular beams, one of them RPBE), the mean absolute error was 0.41 eV (46% of the mean size) in rev-vdW-DF2, 0.50 (55%) in r²SCAN+rVV10, 0.35 (39%) in optB88-vdW and 0.16 (18%) in RPBE. On average rev-vdW-DF2 put the 7 from the gas 0.56 eV (77%) too low, the 5 splittings on the surface 0.29 eV (31%) too low and the 3 recombinations 0.28 eV (22%) too high. In rev-vdW-DF2, 29 differences between them of over 0.2 eV (0.87 on average) were 58% off, and 86% had the right sign. So rev-vdW-DF2 missed our pass mark (0.2 eV and 25%, with differences under 50% off and 85% right in sign). RPBE met it. Trends between faces are barely tested. No measured case had a halogen, a precursor or a large ligand, or was on Mo or a silicide.", "In all 26 whole reactions that were checked against tabulated enthalpies (of metal halides, carbonyls and RuO₄), all four methods put the way from the gaseous precursor to the film too far uphill, by a mean 1.6 to 1.9 eV a molecule (47% to 57% of the mean size). Their spread doesn't show this error, and how it's shared among the steps is unknown.", "That check is of clean faces. Among spectators only two values were checked, water's binding among O on Ru and CO's barrier to burning among O on Rh (with 0.44 of a layer, against the measured 0.5), and the mean absolute error was 0.18 eV (20% of the mean size) in rev-vdW-DF2, 0.33 (37%) in r²SCAN+rVV10, 0.18 (21%) in optB88-vdW and 0.27 (30%) in RPBE. These are too few for a pass.", "A lower arrangement may exist. A fragment that is no step's reactant has seldom had such a start.", "Of 161 random states and tops on covered faces, a search twice as long from another seed found one lower by over 0.1 eV for 29 (18%), by 1.12 eV at most, and only a higher one for 25. It found one for 1 of the 2 that had none.", "In 14 random cases with no spin in the narrower cells, VASP's r²SCAN+rVV10 gave the saddles' heights over their two ends within 0.008 eV of this program's on average (1.0% of their mean size), and 0.04 eV at worst."], "outcome": "The top is a saddle that was converged on DFT's forces, with a negative curvature along its mode. DFT relaxations from its two sides gave the structures before and after it. Those could stop at 0.05 eV/Å, so either may be a shelf and no true minimum.", "top_above_the_reactants_eV": {"covered": {"rev-vdW-DF2": 0.31, "r²SCAN+rVV10": 0.42, "optB88-vdW": 0.32, "RPBE": -0.44, "range": "0.86 eV, 231% of their mean size (0.11 eV without RPBE)"}}, "top_above_the_free_molecule_eV": {"covered": {"rev-vdW-DF2": -1.04, "r²SCAN+rVV10": -1.39, "optB88-vdW": -1.02, "RPBE": 1.06, "range": "2.45 eV, 217% of their mean size (0.37 eV without RPBE)", "signs": "differ, but only by RPBE's"}}, "rates": {"about": "By transition-state theory, at kT/h over the highest in free energy of the top and the two sides, with no tunnelling, diffusion or count of equivalent paths. Where two fragments meet, a constant is per site, and is to be multiplied by both coverages. The adsorbate's atoms vibrate harmonically on a rigid slab, with imaginary modes and those under 50 cm⁻¹ raised to that, which understates the entropy of what is loosely bound. They leave out the layer's own vibrations and the entropy of its arrangements. The products apart have no energy here, so no rise to them is counted.", "°C": [200, 300, 400], "forward": {"rev-vdW-DF2_zero_point_change_to_the_top_eV": -0.13, "rev-vdW-DF2_prefactor_over_the_top_at_300_°C_per_s": "1.2e+13", "log10_rate_constant_per_s": {"rev-vdW-DF2": [11.0, 11.4, 11.7], "r²SCAN+rVV10": [10.0, 10.5, 10.9], "optB88-vdW": [10.9, 11.3, 11.6], "RPBE": [13.0, 13.1, 13.1], "range": [3.0, 2.6, 2.2], "range_without_RPBE": [1.0, 0.9, 0.8]}}, "from_the_gas": {"about": "Of an ideal gas that is trapped at every collision, and then either leaves or takes this step, on 15 sites a nm². It assumes a free way to where the path begins, which may be a ready hole in the layer, so the real chance may be orders of magnitude lower.", "collisions_per_site_and_s_at_10_Pa": [4700.0, 4300.0, 4000.0], "log10_chance_per_collision_if_the_way_in_is_free": {"rev-vdW-DF2": [0.0, 0.0, 0.0], "r²SCAN+rVV10": [0.0, 0.0, 0.0], "optB88-vdW": [0.0, 0.0, 0.0], "RPBE": [-21.6, -18.7, -16.6], "range": [21.6, 18.7, 16.6], "range_without_RPBE": [0.0, 0.0, 0.0]}}}, "in_rev-vdW-DF2": {"apart": {"Ru(cymene)(tmm)*": "C to 1 Ru (×3); H to 1 Ru", "H*": "H to 3 Ru"}, "along_the_path": {"before": {"eV_against_the_top_on_the_structures_mesh": -0.24, "parting_C2–H3_Å": 1.17, "bonded": "C to 3 Ru; H to 1 Ru (×2); C to 1 Ru"}, "top": {"eV_against_the_top_on_the_structures_mesh": 0.0, "parting_C2–H3_Å": 1.58, "bonded": "C to 3 Ru; H to 1 Ru (×2); C to 1 Ru"}, "after": {"eV_against_the_top_on_the_structures_mesh": -0.81, "parting_C2–H3_Å": 2.74, "bonded": "C to 3 Ru; H to 3 Ru; H to 1 Ru; C to 1 Ru"}}, "at_the_top": {"bonds_to_the_slab_Å": {"C2–Ru(s)": [2.1, 2.25, 2.27], "H3–Ru(s)": [1.71], "H4–Ru(s)": [1.94], "C5–Ru(s)": [2.53]}, "own_bonds_Å": {"Ru1–C2": 2.35, "C2–H4": 1.17, "Ru1–C5": 2.07, "C2–C5": 1.49, "Ru1–C6": 2.17, "C5–C6": 1.44, "Ru1–C9": 2.19, "C5–C9": 1.44, "Ru1–C16": 2.22, "C12–C16": 1.5, "Ru1–C17": 2.19, "C16–C17": 1.43, "Ru1–C19": 2.2, "C17–C19": 1.43, "Ru1–C21": 2.31, "C19–C21": 1.43, "C21–C22": 1.52, "C22–C24": 1.53, "C22–C28": 1.53, "Ru1–C32": 2.25, "C21–C32": 1.42, "Ru1–C34": 2.26, "C16–C34": 1.42, "C32–C34": 1.42}, "bader_charge_e": -0.03, "bader_charges_e": {"Ru1": 0.69, "C2": -0.42, "C5": -0.12, "C6": -0.14, "C9": -0.14, "C12": 0.04, "C16": -0.05, "C17": -0.1, "C19": -0.08, "C21": -0.06, "C22": 0.09, "C24": 0.02, "C28": 0.02, "C32": -0.09, "C34": -0.09}, "work_function_eV": {"the_layer_alone": 5.28, "with_it": 3.83}, "wavenumbers_cm-1": "788i 27 32 36 50 59 65 109 115 130 161 184 188 212 235 253 268 299 304 328 339 347 363 377 400 408 420 431 444 462 500 546 582 618 638 671 680 735 764 776 793 822 842 870 881 884 902 912 920 926 942 949 970 987 990 1019 1042 1073 1104 1122 1142 1174 1188 1201 1249 1264 1282 1301 1301 1345 1356 1367 1367 1374 1402 1424 1429 1434 1437 1438 1449 1453 1457 1476 1492 1508 2275 2891 2912 2929 2934 2940 2994 2999 3002 3010 3011 3021 3030 3063 3078 3081 3084 3101 3109", "to_the_nearest_spectators_Å": ["H7–H(l) 2.41", "H27–H(l) 2.45", "H35–H(l) 2.55"]}}, "notes": ["The clean face's top is no saddle.", "Where a top lies below the reactants or the products, the barrier is only the rise to the higher of those.", "In RPBE the reactant lies above the free molecule at this structure, so barriers and rates from that state mean little there."], "doubts": ["The barrier to getting through the layer from the gas has no estimate here, and may be what limits this step."], "run_times": ["a search for a fragment's layers with the learned potential PET-MAD (138 atoms): 2,236 s on 16 vCPUs (AMD EPYC).", "anneals by molecular dynamics, and relaxations with a learned potential, and not DFT (116 atoms): 110 s on one shared H100.", "relaxations with a learned potential, and not DFT (116 atoms): 1 s on one shared H100.", "rev-vdW-DF2 relaxation of a slab in our DFT code, 5 runs (116 atoms): 65 to 455 s each on 16 vCPUs (AMD EPYC, Intel Xeon).", "rev-vdW-DF2 single point on a slab in our DFT code, with a search for lower electronic states, 4 runs (116 to 151 atoms): 39 to 1,388 s each on 16 vCPUs (AMD EPYC).", "a search for a fragment's poses with the learned potential PET-MAD (135 atoms): 1,266 s on 16 vCPUs (AMD EPYC).", "a search for a step's saddles with the learned potential PET-MAD, 2 runs (135 to 151 atoms): 3,997 to 4,513 s each on 16 vCPUs (AMD EPYC).", "a search for a fragment's poses among spectators with the learned potential PET-MAD (151 atoms): 578 s on 16 vCPUs (AMD EPYC).", "rev-vdW-DF2 search for a saddle and its ends in our DFT code, with the learned potential PET-MAD choosing the steps (151 atoms): 22,348 s on 16 vCPUs (Intel Xeon).", "r²SCAN+rVV10 single point on a slab in our DFT code, with a search for lower electronic states, 2 runs (116 to 151 atoms): 326 to 685 s each on 16 vCPUs (AMD EPYC).", "optB88-vdW single point on a slab in our DFT code, with a search for lower electronic states, 2 runs (116 to 151 atoms): 128 to 218 s each on 16 vCPUs (AMD EPYC, Intel Xeon).", "RPBE single point on a slab in our DFT code, with a search for lower electronic states, 2 runs (116 to 151 atoms): 71 to 178 s each on 16 vCPUs (AMD EPYC, Intel Xeon).", "rev-vdW-DF2 force constants of an adsorbate by finite differences in our DFT code, 6 runs (151 atoms): 1,397 to 2,642 s each on 16 vCPUs (AMD EPYC, Intel Xeon)."]}